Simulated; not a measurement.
{"formula": "PaPu4S5", "space_group": "P-1", "property": "magnetic ground state among collinear orders", "method": {"name": "r²SCAN", "program": "dft", "known_error": "On compounds of Ce, Yb and the actinides in our tests, it told rightly whether a magnet has a net moment or is an antiferromagnet in 29 of 41, and gave moments to 30 of 43 that have no magnetic order."}, "notes": ["The moments are spins alone, and a site's is that within a sphere whose radius is about 0.4 of its atom's shortest bond.", "A label such as Pu1 counts that element's sites, in the structure's order.", "The values with spin–orbit coupling rest on a further run, with no atom moved and the spins started along c. All the others leave it out. A small change in an actinide's spin doesn't show that the coupling matters little.", "Few compounds of Pa have been made, so a missing competing phase is likelier than usual.", "A partly filled 5f shell has several states in r²SCAN, and a calculation can end in one that is up to 0.1 eV per atom above the lowest, with another gap and another ranking of the magnetic orders. In our tests, r²SCAN's volumes for metals with moments on uranium, plutonium or americium ran from 6% too small to 15% too large. An order of the 5f electrons can distort a crystal far more here than it really does: in our tests it strained a cubic one by 3.5%.", "The moments on protactinium and plutonium are the spins alone, without the orbital moment, which opposes the spin and is usually as large or larger. The real moments on protactinium and plutonium, and their order, may be quite different, and in many such metals they vanish. With five 5f electrons plutonium's real moment is about 1 μB at most, and with six it is zero, so a larger spin here doesn't mean a larger real moment.", "The fillings of the 5f orbitals in these states weren't compared, so some of the difference between them may not be a coupling of the spins.", "r²SCAN puts the filled 5f levels of protactinium and plutonium too high and the empty ones too low, so the real gap may be much wider than r²SCAN's."], "caution": "Some of these results are doubtful; see the notes after them.", "values": {"magnetic_order": "antiferromagnetic", "kind_of_order_is_decided_in_this_method": true, "net_moment_μB_per_formula_unit": 0.0, "site_moments_μB": {"Pa": [0.8, -0.8], "Pu1": [4.89, -4.89], "Pu2": [4.89, -4.89]}, "with_spin_orbit": {"sizes_of_spin_moments_μB": {"Pa": 0.63, "Pu": 4.67}}, "without_it_on_the_same_k_points": {"sizes_of_spin_moments_μB": {"Pa": 0.8, "Pu": 4.89}}, "list_of_orders": [{"order": "the ground state's order (spins opposed in half of the Pu–Pu pairs at 3.98 Å, half of the Pa–Pu pairs at 3.98 Å, all at 5.62 Å, all of the Pu–Pu pairs at 5.62 Å and all of the Pa–Pa pairs at 5.64 Å)", "energy_meV_per_magnetic_atom": -48}, {"order": "spins opposed in 4/7 of the Pu–Pu pairs at 3.98 Å, half of the Pa–Pu pairs at 3.98 Å, half at 5.62 Å, all of the Pu–Pu pairs at 5.62 Å and none of the Pa–Pa pairs at 5.64 Å", "energy_meV_per_magnetic_atom": -9.8}, {"order": "spins opposed in 2/7 of the Pu–Pu pairs at 3.98 Å, half of the Pa–Pu pairs at 3.98 Å, half at 5.62 Å, none of the Pu–Pu pairs at 5.62 Å and none of the Pa–Pa pairs at 5.64 Å", "energy_meV_per_magnetic_atom": -9.3}, {"order": "parallel spins (1.0 μB on Pa)", "energy_meV_per_magnetic_atom": 0}, {"order": "Pa opposed to Pu (spins opposed in none of the Pu–Pu pairs at 3.98 Å, all of the Pa–Pu pairs at 3.98 Å, all at 5.62 Å, none of the Pu–Pu pairs at 5.62 Å and none of the Pa–Pa pairs at 5.64 Å)", "energy_meV_per_magnetic_atom": 13.2}]}, "structure": {"cell": {"a": 5.603, "b": 6.69, "c": 6.804, "alpha": 80.58, "beta": 69.5, "gamma": 66.55}, "sites": [["Pa", "1a", 0, 0, 0], ["Pu", "2i", 0.2008, 0.3989, 0.201], ["Pu", "2i", 0.4022, 0.7985, 0.3988], ["S", "1d", 0.5, 0, 0], ["S", "2i", 0.0996, 0.1983, 0.6023], ["S", "2i", 0.2973, 0.6027, 0.8016]], "relaxed_in": "r²SCAN", "starting_structure": "a calculated one from the Alexandria database"}, "ground_state": {"method": "r²SCAN", "program": "dft", "energy_above_hull_meV_per_atom": 0}, "notes_on_the_results": {"notes": ["By their coarse meshes of k-points, the list's energies can be several meV off.", "The crystal's relaxation began in space group I4/m with 10 atoms in the primitive cell, and didn't keep that symmetry.", "Spins are parallel out to 3.88 Å, and opposed in all of the Pa–Pu2 pairs at 4.05 Å and in all of the Pa–Pu1 pairs at 4.05 Å. The spins form alternating (1 0 −1) layers, 3.4 Å apart. The pairs that S bridges at over 140° are Pa–S–Pu at 5.59 Å (180°), all opposed; Pa–S–Pa at 5.60 Å (180°), all opposed; and Pu–S–Pu at 5.61 Å (179 to 180°), all opposed.", "This is the lowest state found from 17 collinear starts. The list's distances and energies, per Pa or Pu atom, are from rougher runs with fewer k-points, on the structure relaxed from parallel spins. With the two compared states relaxed and with the full k-points, this state lies 74 meV per Pa or Pu atom below parallel spins. The list leaves out further states, from −2.5 up."]}}